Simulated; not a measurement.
{"formula": "Hf2(CN2)N2", "space_group": "P-3m1", "property": "Seebeck coefficient against doping and temperature", "of": {"carriers": "holes"}, "method": {"name": "Boltzmann equation at a constant relaxation time, on r²SCAN's bands with spin–orbit coupling", "program": "The DFT code and BoltzTraP2 26.3.1", "known_error": "In our only tests with gaps over 1 eV in r²SCAN, on three oxides and TiCoSb, whose gaps reach 2.2 eV, it fell short of all 14 measured coefficients, typically by a third. Our checks add no k-points between the lines that a note describes, so a value can occasionally be off by several times what they show, above all where many bands cross near an edge, as in a supercell."}, "notes": ["Each mass is that of one parabolic band with as many holes and the same conductivity or Seebeck coefficient.", "The values without an axis are for grains of all orientations side by side.", "While one sign of carrier conducts, the coefficient depends on how the relaxation time changes with energy, and not on its length. The second set of values has scattering in proportion to the density of states, which in doped crystals missed measurements by more, nearly always falling short, and sometimes had the wrong sign.", "Doping only moves the Fermi level in the static crystal's bands, which is crude at 10²¹ per cm³. Phonon drag and polarons are left out, and whether the crystal can be so doped or so heated isn't calculated.", "The remaining notes are on the crystal's structure and ground state.", "The gap in r²SCAN is typically 20 to 30% too narrow, by our tests."], "caution": "Some of these results are doubtful; see the notes after them.", "values": {"net_doping_per_cm3": [1e+18, 1e+19, 1e+20, 1e+21], "seebeck_coefficient_microvolt_per_K": {"300 K": [636, 437, 240, 67], "600 K": [706, 508, 310, 128], "900 K": [757, 559, 362, 176]}, "seebeck_coefficient_with_scattering_by_density_of_states_microvolt_per_K": {"300 K": [632, 434, 236, 50], "600 K": [683, 484, 285, 84], "900 K": [712, 513, 314, 115]}, "seebeck_coefficient_by_axis_microvolt_per_K": {"a": {"300 K": [635, 437, 240, 70], "600 K": [713, 514, 317, 139], "900 K": [769, 570, 373, 188]}, "c": {"300 K": [636, 437, 239, 65], "600 K": [703, 505, 307, 124], "900 K": [752, 554, 356, 170]}}, "conductivity_over_relaxation_time_1e18_per_ohm_m_s": {"300 K": [0.02, 0.2, 2.0, 20], "600 K": [0.02, 0.2, 2.0, 19], "900 K": [0.019, 0.19, 1.9, 18]}, "conductivity_over_relaxation_time_by_axis_1e18_per_ohm_m_s": {"a": {"300 K": [0.0088, 0.088, 0.88, 9.2], "600 K": [0.0089, 0.089, 0.9, 9.2], "900 K": [0.0088, 0.088, 0.88, 8.8]}, "c": {"300 K": [0.042, 0.42, 4.2, 42], "600 K": [0.041, 0.41, 4.1, 40], "900 K": [0.038, 0.38, 3.8, 36]}}, "fermi_level_below_the_valence_band_top_eV": {"300 K": [-0.14, -0.08, -0.01, 0.12], "600 K": [-0.31, -0.2, -0.07, 0.1], "900 K": [-0.51, -0.33, -0.15, 0.07]}, "conductivity_mass_in_electron_masses": {"300 K": [1.4, 1.4, 1.4, 1.4], "600 K": [1.4, 1.4, 1.4, 1.5], "900 K": [1.5, 1.5, 1.5, 1.6]}, "seebeck_mass_in_electron_masses": {"300 K": [3.0, 3.0, 2.9, 2.3], "600 K": [2.6, 2.6, 2.6, 2.5], "900 K": [2.6, 2.6, 2.6, 2.6]}, "highest_power_factor_over_relaxation_time_1e10_W_per_m_K2_s": {"300 K": 13, "600 K": 32, "900 K": 55}, "doping_at_that_power_factor_per_cm3": {"300 K": 3e+20, "600 K": 9e+20, "900 K": 1e+21}, "seebeck_coefficient_at_that_power_factor_microvolt_per_K": {"300 K": 162, "600 K": 133, "900 K": 176}, "gap_of_these_bands_eV": 2.79}, "structure": {"cell": {"a": 3.515, "c": 8.04}, "sites": [["Hf", "2d", "1/3", "2/3", 0.3358], ["C", "1a", 0, 0, 0], ["N", "2c", 0, 0, 0.1524], ["N", "2d", "1/3", "2/3", 0.6057]], "relaxed_in": "r²SCAN", "starting_structure": "a calculated one, made by putting other elements into a structure from the Materials Project or the Crystallography Open Database and relaxing it with the learned potential PET-OMat"}, "ground_state": {"method": "r²SCAN", "program": "dft", "energy_above_hull_meV_per_atom": 0, "magnetic_order": "none"}, "notes_on_the_results": {"notes": ["The bands have a gap of 2.79 eV, against a gap of 2.80 eV without spin–orbit coupling.", "Within 0.3 eV of their top, the valence bands have maxima at a point near k = (0.01, 0.09, 0.02) (one valley) and at K (2 valleys, 0.27 eV lower). Here k is in the reciprocal axes of the conventional cell. Valleys with a barrier of under 15 meV between them count as one. Where two bands cross, the interpolation can make the crossing look like a valley.", "The sums count the calculated bands' states within 1.2 eV of the band edges, with BoltzTraP2's limit on the Fermi function's argument (fd._FD_XMAX) set to 60. For the second set, our script finds the mean squared velocity at each energy in bins of 0.005 meV, on up to eight randomly shifted k-meshes.", "BoltzTraP2 interpolated the bands from 587 k-points that symmetry leaves distinct, and misses further points near the edges by about 1 meV. The crystal's lattice planes lie up to 8.0 Å apart, so each k-point near a band edge was put on a line of 20 across the zone, at right angles to those planes. As a check, the sums were repeated with lines of half as many, and with a Fourier series that is smoother from one line to the next, each time with other random shifts. That changes the given tables of Seebeck coefficients and conductivities by 1% or less, with a coefficient's size taken as at least 86 μV/K and at most 500.", "The highest power factor is sought among the dopings of 10¹⁷ to 10²¹ per cm³ that give the coefficient the carriers' own sign, and leave the Fermi level within 0.5 eV of the gap. At 900 K it is still rising at one of those limits."]}, "run_times": {"this_property": ["r²SCAN+SOC single point with band energies, 2 runs (7 atoms, 144 k-points): 9 s (bands at 60 k-points) and 12 s (bands at 136 k-points) on 16 vCPUs (AMD EPYC).", "r²SCAN+SOC single point with band energies, 2 runs (7 atoms, 144 k-points): 48 s (bands at 218 k-points) and 56 s (bands at 219 k-points) on 4 vCPUs (Intel Xeon).", "BoltzTraP2, band interpolation and Boltzmann transport, 3 runs (7 atoms, 5 bands): from 19 s (302 irreducible k-points) to 21 s (587 irreducible k-points) on 4 vCPUs (AMD EPYC), summing to 60 s.", "BoltzTraP2, band interpolation and search for valleys (7 atoms, 5 bands, 156 irreducible k-points): 2 s on 4 vCPUs (Intel Xeon).", "Together these used 17 vCPU-minutes."]}}